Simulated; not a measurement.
{"material": "amorphous Si₉₅Ba₅ oxide", "family": "silicate glasses and oxynitrides", "design": {"base": "Si", "second": "Ba", "second_percent": 5, "third": null, "third_percent": 0, "fourth": null, "fourth_percent": 0, "nitrogen": 0}, "nominal_atomic_percent": {"Ba": 1.69, "O": 66.1, "Si": 32.2}, "method": "The learned potential PET-MAD-S 1.6 cooled 6 melts of about 100 atoms (starting temperature 4300 to 4500 K) at 96 to 99 K/ps, with its pressure corrected to DFT's, to 45% of their starting temperature, and then to 300 K in a few ps. r²SCAN+rVV10 then relaxed each glass's atoms and volume at 0 K. Springs kept the hot anions from pairing. So fast a quench leaves more disorder than a real glass has, and the composition may really crystallise or unmix. VASP then calculated the cells in r²SCAN+rVV10 at one k-point, without spin. A cell counts as relaxed if no force is over 0.15 eV/Å. A learned potential proposes how the ions follow a strain or a field, and directions in which it slides are pinned. That can leave one cell's modulus a fifth too high. The moduli are Voigt's averages, an upper bound. Neighbours are counted within 1.32 times the cation's usual distance to its three nearest anions, and their means are over the cations. The mean bond length averages each kind of bond's median. The formation energy is from the elements' crystals and molecules, whose runs had their own cutoff and k-meshes, with no correction. The electrons' responses are plain r²SCAN's. The spectrum is of independent electrons on a finer mesh, with the empty bands raised by HSE06's shift. Tauc's line is fitted where α is 30,000 to 200,000 per cm, and no gap is given where it ends well below the cells' lowest transitions. The index is at 633 nm, from ε∞ in a finite field, with that spectrum's dispersion.", "check_against_measurements": {"summary": "Against measurements on dense films and bulk glasses of oxides and oxynitrides, this method's mean error, and its root-mean-square error in a change, were: density 1% low and 5% (45 cases); Young's modulus 18% low and 21% (29 cases); index 1% high and 3% (34 cases); dielectric constant κ 3% low and 37% (76 cases); Tauc gap 13% low and 23% (31 cases, and 1 with no value). Over amorphous materials of all sorts, they were 1% high and 2% for 50 bond lengths, and 1% high and 13% for 53 coordination numbers. No formation energy or thermal conductivity was compared.", "properties": {"density": {"bar": "met", "least_change_taken_as_resolved": "12%"}, "Young's modulus": {"bar": "missed, with an error in a change of 21% (23% among films), against a bar of 11% and 64% for predicting no change", "least_change_taken_as_resolved": "26%"}, "refractive index": {"bar": "missed, with an error in a change of 4.1% among films, against a bar of 3.5% and 19% for predicting no change", "least_change_taken_as_resolved": "7%"}, "dielectric constant κ": {"bar": "missed, with an error in a change of 37% (45% among films), against a bar of 15% and 90% for predicting no change", "least_change_taken_as_resolved": "45%"}, "Tauc gap": {"bar": "missed, with an error in a change of 23%, against a bar of 9% and 39% for predicting no change", "least_change_taken_as_resolved": "26%"}, "mean bond length": {"bar": "missed, with an error in a change of 2.7% among films, against a bar of 2% and 22% for predicting no change", "least_change_taken_as_resolved": "4%"}, "mean coordination number": {"bar": "missed, with an error in a change of 13% (15% among films), against a bar of 10% and 69% for predicting no change", "least_change_taken_as_resolved": "17%"}}}, "density_g_per_cm3": {"mean": 2.481, "standard_error": 0.038, "cells": 6}, "youngs_modulus_gpa": {"mean": 69.755, "standard_error": 5.311, "cells": 6}, "refractive_index": {"mean": 1.502, "standard_error": 0.009, "cells": 4}, "static_dielectric_constant": {"mean": 4.601, "standard_error": 0.165, "cells": 4}, "tauc_gap_ev": {"mean": 7.111, "standard_error": 0.175, "cells": 4}, "mean_coordination": {"mean": 4.176, "standard_error": 0.044, "cells": 6}, "mean_bond_length_angstrom": {"mean": 1.729, "standard_error": 0.021, "cells": 6}, "formation_energy_ev_per_atom": {"mean": -2.99, "standard_error": 0.009, "cells": 6}, "reuss_lower_bound_on_youngs_modulus_gpa": 62.998, "neighbours": {"Ba": {"O": {"number": 7.1, "median_distance_angstrom": 2.909}}, "O": {"Ba": {"number": 0.178, "median_distance_angstrom": 2.909}, "Si": {"number": 1.962, "median_distance_angstrom": 1.622}}, "Si": {"O": {"number": 4.026, "median_distance_angstrom": 1.622}}}, "spectrum": {"note": "Near and below the gap it includes the defect states that so fast a quench leaves.", "photon_energy_ev": [6.1, 6.6, 7.1, 7.6, 8.1, 8.6, 9.1, 9.6, 10.1], "epsilon_2": [0.006, 0.015, 0.038, 0.073, 0.169, 0.28, 0.474, 0.768, 1.075]}, "notes_on_the_results": {"remarks": ["HSE06's highest filled and lowest empty levels at Γ, which may be a defect's, lie 5.38, 6.12, 5.94, 5.35 eV apart in the cells. It puts the six levels on each side of the gap 1.08 eV further apart, on average, than r²SCAN does.", "Tauc's line is fitted to the cells' mean r²SCAN spectrum of independent electrons, raised by that much, where α is 30,000 to 200,000 cm⁻¹. α first reaches 10,000 cm⁻¹ at 7.25 eV and 100,000 cm⁻¹ at 8.95 eV.", "The cells' own indices are 1.513, 1.507, 1.511, 1.476, and those cells' mean density is 2.508 g/cm³."]}, "run_times": ["melt and quench on the learned potential PET-MAD-S 1.6 (with VASP's single points, to correct its pressure), 6 runs (100 to 101 atoms): 7,612 to 9,071 s each on 4 vCPUs (AMD EPYC).", "r²SCAN+rVV10 relaxation in VASP, 6 runs (100 to 101 atoms): 300 to 1,019 s each on 16 vCPUs (AMD EPYC, Intel Xeon).", "r²SCAN response to a field in VASP, 4 runs (100 to 101 atoms): 757 to 1,779 s each on 16 vCPUs (AMD EPYC, Intel Xeon).", "r²SCAN response to a field in VASP (again, by damped steps, as the Born charges had missed their sum rule), 3 runs (100 atoms): 963 to 2,771 s each on 16 vCPUs (AMD EPYC, Intel Xeon).", "r²SCAN+rVV10 force constants in VASP, 4 runs (100 to 101 atoms): 391 to 800 s each on 16 vCPUs (AMD EPYC, Intel Xeon).", "r²SCAN+rVV10 elastic constants in VASP, 6 runs (100 to 101 atoms): 617 to 1,692 s each on 16 vCPUs (AMD EPYC, Intel Xeon).", "HSE06 levels in VASP, 4 runs (100 to 101 atoms): 147 to 265 s each on 16 vCPUs (AMD EPYC).", "r²SCAN optical spectrum in VASP, 4 runs (100 to 101 atoms): 500 to 1,384 s each on 16 vCPUs (AMD EPYC, Intel Xeon)."]}